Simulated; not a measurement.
{"formula": "C13H12N2O", "space_group": "P-1", "property": "spin–orbit splittings at the band edges", "method": {"name": "r²SCAN with spin–orbit coupling", "program": "dft", "known_error": "In our tests on 11 semiconductors with no atom heavier than tellurium, r²SCAN's split-off energies were typically 5% under the measured ones (in Carrier and Wei, arXiv:cond-mat/0403409), while its gaps are usually too narrow, and its spin splittings have had only one test against measurement (Sakano et al., arXiv:1205.3005)."}, "notes": ["The bands, and so the gap, were made self-consistent with spin–orbit coupling, with no atom moved.", "The crystal has an inversion, which with time reversal keeps every level twofold, so no band's spins are split.", "Coordinates of k are in the reciprocal axes of the conventional cell.", "The remaining notes are on the crystal's structure and ground state.", "In a crystal of molecules, the gap in r²SCAN+rVV10 was typically 35 to 45% narrower than by G₀W₀ in our tests."], "values": {"r²SCAN_gap_without_the_coupling_eV": 3.44, "r²SCAN_gap_with_the_coupling_eV": 3.44, "valence_top_at": "near k = (0.5, −0.46, 0.42)", "conduction_bottom_at": "near k = (0.42, 0.17, −0.33)", "valence_spin_splitting_meV": 0, "valence_spin_splitting_coefficient_α_eV_Å": 0, "conduction_spin_splitting_meV": 0, "conduction_spin_splitting_coefficient_α_eV_Å": 0}, "structure": {"cell": {"a": 5.826, "b": 7.543, "c": 12.076, "alpha": 97.41, "beta": 93.25, "gamma": 109.04}, "sites": [["C", "2i", 0.0443, 0.0153, 0.2054], ["C", "2i", 0.1399, 0.8734, 0.1721], ["C", "2i", 0.1673, 0.2692, 0.9708], ["C", "2i", 0.1736, 0.9925, 0.852], ["C", "2i", 0.1754, 0.6136, 0.4053], ["C", "2i", 0.1811, 0.5255, 0.2977], ["C", "2i", 0.2841, 0.1371, 0.9408], ["C", "2i", 0.3792, 0.8072, 0.5917], ["C", "2i", 0.3796, 0.353, 0.6747], ["C", "2i", 0.3892, 0.7182, 0.4747], ["C", "2i", 0.3876, 0.2644, 0.568], ["C", "2i", 0.4052, 0.5402, 0.2573], ["C", "2i", 0.4227, 0.4284, 0.1493], ["H", "2i", 0.001, 0.5998, 0.4368], ["H", "2i", 0.0112, 0.4449, 0.2459], ["H", "2i", 0.1382, 0.1282, 0.2741], ["H", "2i", 0.1481, 0.5009, 0.074], ["H", "2i", 0.2079, 0.8348, 0.6003], ["H", "2i", 0.2071, 0.3401, 0.7078], ["H", "2i", 0.2187, 0.1794, 0.5165], ["H", "2i", 0.2573, 0.8856, 0.8293], ["H", "2i", 0.3074, 0.8711, 0.2152], ["H", "2i", 0.3933, 0.7142, 0.6525], ["H", "2i", 0.4538, 0.1493, 0.9873], ["H", "2i", 0.4712, 0.0585, 0.3843], ["O", "2i", 0.4172, 0.6444, 0.8588], ["N", "2i", 0.0371, 0.7325, 0.0868], ["N", "2i", 0.2444, 0.4083, 0.0653]], "relaxed_in": "r²SCAN+rVV10", "starting_structure": "a measured one from the Crystallography Open Database"}, "ground_state": {"method": "r²SCAN+rVV10", "program": "dft", "energy_above_hull_meV_per_atom": 161, "magnetic_order": "none"}, "notes_on_the_results": {"notes": ["Without the coupling, neither edge is a threefold level that lies clear of the other bands, so no split-off energy is given.", "The remaining notes are on the crystal's structure and ground state.", "Its volume ends 6% smaller than in the measured structure from which it began. The calculation leaves out thermal and zero-point expansion."]}, "run_times": {"this_property": ["r²SCAN single point, 2 runs (56 atoms): 8 s (24 k-points) and 19 s (100 k-points) on 16 vCPUs (AMD EPYC).", "r²SCAN single point with band energies, 3 runs (56 atoms, 24 k-points): from 9 s (bands at 15 k-points) to 19 s (bands at 88 k-points) on 16 vCPUs (AMD EPYC), summing to 40 s.", "r²SCAN+SOC single point with band energies (56 atoms, 24 k-points, with a search for the band edges over many further k-points): 22 s on 16 vCPUs (Intel Xeon).", "Together these used 24 vCPU-minutes."]}}